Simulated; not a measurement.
{"series": "The (302)[010] symmetric tilt boundary in rutile crystals", "what_changes": "the crystal", "about": "These values are gathered from the members' own records, and the series may have further members that aren't given here. A pair of members is compared in the methods that have both. The methods disagree on it if two put it in opposite orders, each by more than any stated margin, and it's otherwise too close to tell if one is within that margin. Signs are counted likewise. A percentage is null where the mean size is within the margin. Agreement between methods doesn't show that they're right.", "quantities": [{"quantity": "the boundary's energy, in J/m²", "methods_and_checks": ["DFT at 0 K in the DFT code, on the lowest form that a search with potentials found, but for any that was set aside. r²SCAN relaxed it, and HSE06 and PBEsol are single points, scaled to their own bulk volumes. The boundary has the crystal's own composition. The parted faces keep the boundary's repeat, with no larger reconstruction, and may keep part of the boundary. A larger repeat or a further search may find a weaker cut. Too few measurements could be compared to pass or fail our energies of oxides' boundaries. The mean error of r²SCAN was 0.83 J/m² for 2 loosely measured polycrystals, MgO and Al₂O₃ (45% of their size). Two or three ordered boundaries stood for each."], "members": [{"member": "SnO2", "note": "Few or none of the search's random starts led straight to this form, so a lower one may well exist.", "r²SCAN": 1.882, "HSE06": 1.886, "PBEsol": 1.656}, {"member": "TiO2", "note": "In our r²SCAN runs a stack of (101) twins, which is the α-PbO₂ structure, lies below rutile, so a boundary can gain by growing it. Few or none of the search's random starts led straight to this form, so a lower one may well exist. The grains are distorted even in their middles (an atom's neighbours lie up to 0.13 Å from their places), so the two boundaries interact. 56% of the cell's atoms fit neither grain, so this is a wide layer, perhaps of another phase, whose energy needn't be a sharp boundary's and may depend on the cell.", "r²SCAN": 1.169, "HSE06": 1.118, "PBEsol": 1.064}], "agreement": {"margin": 0.02, "all methods": {"on_each_member's_sign": {"agree": 2, "disagree": 0}, "on_each_pair's_order": {"agree": 1, "disagree": 0}}, "HSE06 against r²SCAN": {"on_each_member's_sign": {"agree": 2, "disagree": 0}, "on_each_pair's_order": {"agree": 1, "disagree": 0}, "mean_difference": -0.0235, "mean_absolute_difference_as_percent_of_the_mean_size": 1.8, "mean_absolute_difference_in_changes_between_members_as_percent_of_their_mean_size": 7.7}, "PBEsol against r²SCAN": {"on_each_member's_sign": {"agree": 2, "disagree": 0}, "on_each_pair's_order": {"agree": 1, "disagree": 0}, "mean_difference": -0.165, "mean_absolute_difference_as_percent_of_the_mean_size": 10.8, "mean_absolute_difference_in_changes_between_members_as_percent_of_their_mean_size": 17.0}}}, {"quantity": "the work of separation, in J/m²", "methods_and_checks": ["DFT at 0 K in the DFT code, on the lowest form that a search with potentials found, but for any that was set aside. r²SCAN relaxed it, and HSE06 and PBEsol are single points, scaled to their own bulk volumes. The boundary has the crystal's own composition. The parted faces keep the boundary's repeat, with no larger reconstruction, and may keep part of the boundary. A larger repeat or a further search may find a weaker cut. Too few measurements could be compared to pass or fail our energies of oxides' boundaries. The mean error of r²SCAN was 0.83 J/m² for 2 loosely measured polycrystals, MgO and Al₂O₃ (45% of their size). Two or three ordered boundaries stood for each."], "members": [{"member": "SnO2", "note": "Few or none of the search's random starts led straight to this form, so a lower one may well exist.", "r²SCAN": 1.69, "HSE06": 1.42, "PBEsol": 1.55}, {"member": "TiO2", "note": "In our r²SCAN runs a stack of (101) twins, which is the α-PbO₂ structure, lies below rutile, so a boundary can gain by growing it. Few or none of the search's random starts led straight to this form, so a lower one may well exist. The grains are distorted even in their middles (an atom's neighbours lie up to 0.13 Å from their places), so the two boundaries interact. 56% of the cell's atoms fit neither grain, so this is a wide layer, perhaps of another phase, whose energy needn't be a sharp boundary's and may depend on the cell.", "r²SCAN": 1.3, "HSE06": 1.09, "PBEsol": 1.14}], "agreement": {"margin": 0.04, "all methods": {"on_each_member's_sign": {"agree": 2, "disagree": 0}, "on_each_pair's_order": {"agree": 1, "disagree": 0}}, "HSE06 against r²SCAN": {"on_each_member's_sign": {"agree": 2, "disagree": 0}, "on_each_pair's_order": {"agree": 1, "disagree": 0}, "mean_difference": -0.24, "mean_absolute_difference_as_percent_of_the_mean_size": 16.1, "mean_absolute_difference_in_changes_between_members_as_percent_of_their_mean_size": 15.4}, "PBEsol against r²SCAN": {"on_each_member's_sign": {"agree": 2, "disagree": 0}, "on_each_pair's_order": {"agree": 1, "disagree": 0}, "mean_difference": -0.15, "mean_absolute_difference_as_percent_of_the_mean_size": 10.0, "mean_absolute_difference_in_changes_between_members_as_percent_of_their_mean_size": 5.1}}}, {"quantity": "the excess volume, in Å³/Å²", "methods_and_checks": ["DFT at 0 K in the DFT code, on the lowest form that a search with potentials found, but for any that was set aside. r²SCAN relaxed it, and HSE06 and PBEsol are single points, scaled to their own bulk volumes. The boundary has the crystal's own composition. The parted faces keep the boundary's repeat, with no larger reconstruction, and may keep part of the boundary. A larger repeat or a further search may find a weaker cut. Too few measurements could be compared to pass or fail our energies of oxides' boundaries. The mean error of r²SCAN was 0.83 J/m² for 2 loosely measured polycrystals, MgO and Al₂O₃ (45% of their size). Two or three ordered boundaries stood for each."], "members": [{"member": "SnO2", "note": "Few or none of the search's random starts led straight to this form, so a lower one may well exist.", "r²SCAN": 0.15}, {"member": "TiO2", "note": "In our r²SCAN runs a stack of (101) twins, which is the α-PbO₂ structure, lies below rutile, so a boundary can gain by growing it. Few or none of the search's random starts led straight to this form, so a lower one may well exist. The grains are distorted even in their middles (an atom's neighbours lie up to 0.13 Å from their places), so the two boundaries interact. 56% of the cell's atoms fit neither grain, so this is a wide layer, perhaps of another phase, whose energy needn't be a sharp boundary's and may depend on the cell.", "r²SCAN": 0.59}]}]}